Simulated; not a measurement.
{"formula": "SrCaPd2As2", "space_group": "P-3m1", "property": "electric field gradients and quadrupole couplings", "method": {"name": "r²SCAN", "program": "dft", "known_error": "In our tests on 74 crystals, 83 quadrupole couplings of various elements lay typically 10% from the measured ones, and within 25% four times in five, though small ones can be far off."}, "notes": ["The gradients are for atoms at rest. Vzz is the tensor's principal value of largest size. A coupling is the size of eQVzz/h, for the isotope's tabulated quadrupole moment Q (Stone, IAEA, INDC(NDS)-0833, 2021)."], "caution": "Some of these results are doubtful; see the notes after them.", "structure": {"cell": {"a": 4.254, "c": 8.629}, "sites": [["Sr", "1a", 0, 0, 0], ["Ca", "1b", 0, 0, 0.5], ["Pd", "2d", "1/3", "2/3", 0.2626], ["As", "2d", "1/3", "2/3", 0.7404]], "relaxed_in": "r²SCAN", "starting_structure": "a calculated one from the Alexandria database"}, "values": {"sites": {"Sr": {"Vzz_1e21_V_per_m2": -2.09, "asymmetry": 0.0, "isotope": "87Sr", "quadrupole_coupling_size_MHz": 15.4, "highest_NQR_line_MHz": 2.57}, "Ca": {"Vzz_1e21_V_per_m2": -0.46, "asymmetry": 0.0, "isotope": "43Ca", "quadrupole_coupling_size_MHz": 0.457, "highest_NQR_line_MHz": 0.098}, "Pd": {"Vzz_1e21_V_per_m2": null}, "As": {"Vzz_1e21_V_per_m2": -9.04, "asymmetry": 0.0, "Vzz_axis": "along c", "isotope": "75As", "quadrupole_coupling_size_MHz": 68.0, "highest_NQR_line_MHz": 34.0}}}, "ground_state": {"method": "r²SCAN", "program": "dft", "energy_above_hull_meV_per_atom": 6, "magnetic_order": "none"}, "notes_on_the_results": {"notes": ["In 10²¹ V/m², Vzz comes out as +5.25 (asymmetry 0.00) at Pd. That isn't given as a value, since it's what is left of large parts that cancel, on which our codes have disagreed.", "At As, a coarser mesh of k-points changes the gradient by 6%.", "By Löwdin's projections, As's p orbital along the axis of Vzz holds 1.44 electrons, and the two across it 1.24 each on average. These counts move charge from anions to cations, so they compare only between sites with like neighbours, and to about 0.03 electron. In our tests such counts followed large changes of a gradient, but not always those of about 10%.", "At Sr and Ca, a coarser mesh of k-points may change the gradient by up to a quarter, or by 0.04 × 10²¹ V/m² where it is small."]}, "run_times": {"this_property": ["r²SCAN single point with electric field gradients (6 atoms, 3,630 k-points): 11 s on 16 vCPUs (AMD EPYC).", "r²SCAN single point with electric field gradients (6 atoms, 1,800 k-points): 25 s on 4 vCPUs (AMD EPYC).", "r²SCAN single point (6 atoms, 882 k-points): 18 s on 4 vCPUs (AMD EPYC).", "Together these used 5.8 vCPU-minutes."]}}